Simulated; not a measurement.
{"formula": "UCu2As2", "space_group": "P-3m1", "property": "orbital make-up of the electronic states", "method": {"name": "r²SCAN, with Löwdin's projections of the states", "program": "our DFT code", "known_error": "In our tests on 61 crystals, our DFT code and VASP agreed within 0.05 eV on a centre and 1 point on a share nine times in ten, but another choice of orbitals often changes a share by 10 to 60% of itself, and typically moves a centre by 0.1 eV, or by 0.3 for an early metal's d and 0.7 for a metal's p."}, "notes": ["Our DFT code projects the states on free atoms' orbitals, made orthogonal by Löwdin's method, and our own script averages over energy, so counts and shares are approximate.", "A shell's centre is the mean energy of the middle 80% of its filled states, over all its element's atoms, and its marks are the means around their 10% and 90% points. Its count includes its share of the bonds, so a formally empty shell has one too.", "Energies are from the Fermi level, and states are counted down to −12 eV, or −17 for U 6d, As 4s and As 4p. A shell may have gaps between its marks, so its centre is a mean and needn't be a level. Weight in a distant band can pull a mark far out, and the centre too.", "In reality the 5f states of U are much changed by spin–orbit coupling and by correlation, which are left out, so their figures are only a rough guide.", "Densities of states are of both spins, and are converged to about 5%, except beside narrow peaks and in dips. Those at the Fermi level are averaged over about 0.1 eV, so beside a steep edge they take in its tail.", "The rest of the states lies in shells that aren't named, such as most elements' outer s, or in no orbital, as between the atoms. Most metals' empty p shells aren't projected on, so their neighbours' counts and shares take in part of that weight.", "The d shell of U is wide enough to take in part of the neighbours' states, so its weight in the filled states and at the Fermi level can be too high.", "The remaining notes are on the crystal's structure and ground state.", "A partly filled 5f shell has several states in r²SCAN, and a calculation can end in one that is up to 0.1 eV per atom above the lowest, with another gap and another ranking of the magnetic orders. In our tests, r²SCAN's volumes for metals with moments on uranium ran from 4% too small to 7% too large.", "DFT can miss strong correlation in the 5f bands of uranium, so the real states at the Fermi level may be quite different.", "r²SCAN can give a metal moments that are too large, or that the real one lacks, and can choose the wrong order."], "caution": "The crystal's structure or ground state is in some doubt; see the notes after the results.", "structure": {"cell": {"a": 4.043, "c": 6.626}, "sites": [["U", "1a", 0, 0, 0], ["Cu", "2d", "1/3", "2/3", 0.3677], ["As", "2d", "1/3", "2/3", 0.7406]], "relaxed_in": "r²SCAN", "starting_structure": "a calculated one from the Materials Project"}, "values": {"filled_shells": {"U 6d": {"electrons_per_atom": 2.7, "centre_eV": null, "lower_mark_eV": null, "upper_mark_eV": -0.7}, "U 5f": {"electrons_per_atom": 3.0, "centre_eV": -0.59, "lower_mark_eV": -2.3, "upper_mark_eV": -0.2}, "Cu 3d": {"electrons_per_atom": 9.7, "centre_eV": -2.87, "lower_mark_eV": -4.0, "upper_mark_eV": -1.6}, "As 4s": {"electrons_per_atom": 1.5, "centre_eV": -11.2, "lower_mark_eV": -11.8, "upper_mark_eV": -7.7}, "As 4p": {"electrons_per_atom": 3.9, "centre_eV": -3.26, "lower_mark_eV": -5.3, "upper_mark_eV": -0.7}}, "states_at_the_fermi_level_per_eV_per_atom": 0.38, "mean_states_per_eV_per_atom_in_ranges_from_the_fermi_level": {"−1.5 to 0 eV": 0.92, "−0.3 to 0 eV": 0.62, "0 to 0.3 eV": 0.29, "0 to 1.5 eV": 0.62}, "shares_at_the_fermi_level_percent": {"U 5f": 64, "As 4p": 15, "Cu 3d": 9, "U 6d": 9, "As 4s": 1, "the rest": 3}, "states_at_the_fermi_level_per_eV_per_atom_of_its_element": {"U 6d": 0.17, "U 5f": 1.21, "Cu 3d": 0.086, "As 4s": 0.008, "As 4p": 0.14}}, "ground_state": {"method": "r²SCAN", "program": "our DFT code", "energy_above_hull_meV_per_atom": 3, "magnetic_order": "ferromagnetic"}, "notes_on_the_results": {"notes": ["Part of U 6d lies far down, among the s bands, which pull its lower mark down to −10.4 eV, and can pull its centre too, which comes out at −3.54 eV, so neither is given as a value.", "Within 1.5 eV of the Fermi level the density of states, per eV and atom and averaged over about 0.1 eV, is highest (1.83) at −0.40 eV. It stays above half of that from −0.58 to −0.23 eV. Within 1.5 eV of the Fermi level it is lowest (0.17) at +0.80 eV.", "The remaining notes are on the crystal's structure and ground state.", "The ground state's moments on uranium are the spins alone, without the orbital moments that spin–orbit coupling brings. The real moments on uranium, and their order, may be quite different, and in many such metals they vanish."]}, "run_times": {"this_property": ["Our DFT code, r²SCAN single point with density of states (5 atoms, 600 k-points, 3,610-point k-mesh for the density of states, spin-polarised): 77 s on 16 vCPUs (AMD EPYC)."]}}